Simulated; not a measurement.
{"formula": "Sc3NiAl2", "space_group": "P4/mmm", "property": "plasma frequency and Fermi velocity", "method": {"name": "r²SCAN", "program": "The DFT code and BoltzTraP2 26.3.1", "known_error": "In our tests on 28 metals, its plasma frequencies missed the measured ones by 13% in the median and were mostly too high, most of all in the magnets Fe and FeSn, at 1.7 and 2.6 times the measured."}, "notes": ["BoltzTraP2 interpolated the bands from 462 irreducible k-points. The sums over the Fermi surface are at 300 K, without spin–orbit coupling. The plasma frequency is Drude's, unscreened. All electrons are taken to have one mean free path λ, which isn't calculated. Correlations that make electrons heavier are left out."], "values": {"plasma_frequency_eV": 3.54, "rms_fermi_velocity_1e5_m_per_s": 4.48, "resistivity_times_mean_free_path_1e-16_ohm_m2": 18.5, "lowest_plasma_frequency_eV": 2.98, "highest_plasma_frequency_eV": 3.79, "resistivity_times_mean_free_path_along_best_axis_1e-16_ohm_m2": 16.4, "resistivity_times_mean_free_path_along_worst_axis_1e-16_ohm_m2": 24.7}, "structure": {"cell": {"a": 3.258, "c": 10.201}, "sites": [["Sc", "1a", 0, 0, 0], ["Sc", "2g", 0, 0, 0.3541], ["Ni", "1d", 0.5, 0.5, 0.5], ["Al", "2h", 0.5, 0.5, 0.1763]], "relaxed_in": "r²SCAN", "starting_structure": "a calculated one from the Alexandria database"}, "ground_state": {"method": "r²SCAN", "program": "dft", "energy_above_hull_meV_per_atom": 55, "magnetic_order": "none"}, "notes_on_the_results": {"notes": ["The plasma frequency is 3.79 eV in the ab plane and 2.98 along c, with a root mean square of 3.54. On their own k-mesh, these sums have 0.43 states per eV and atom at the Fermi level.", "The resistivity times λ is 16.4 × 10⁻¹⁶ Ω m² in the ab plane and 24.7 along c, with a harmonic mean of 18.5."]}, "run_times": {"this_property": ["r²SCAN single point with band energies, 4 runs (6 atoms, 392 k-points): from 7 s (bands at 84 k-points) to 18 s (bands at 320 k-points) on 4 vCPUs (AMD EPYC), summing to 52 s.", "r²SCAN single point with band energies (6 atoms, 392 k-points, bands at 462 k-points): 7 s on 16 vCPUs (AMD EPYC).", "BoltzTraP2, band interpolation and Boltzmann transport, 3 runs (6 atoms, 5 bands): from 5 s (192 irreducible k-points) to 6 s (462 irreducible k-points) on 4 vCPUs (AMD EPYC), summing to 17 s.", "Together these used 6.5 vCPU-minutes."]}}